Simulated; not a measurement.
{"formula": "C14H17Cl3CuN2O2", "space_group": "P-1", "property": "Bader charges", "method": {"name": "r²SCAN+rVV10, with Bader's analysis of the density", "program": "our DFT code", "known_error": "In our tests on over 100 crystals, our DFT code's and VASP's mean charges of an element differed by 0.01 e in the median, and by about 0.3 e at most, in perchlorates, where our DFT code's match a calculation with all the electrons."}, "notes": ["Sites are numbered by element in the order of the structure's list, and are given only where an element's atoms differ by 0.05 e or more.", "A Bader charge is not an oxidation state: in a salt it's usually smaller, and in an alloy it also counts how the atoms share the space.", "Our own script averages the atoms' charges, and gives any maximum of the density on a bond between two like atoms of a non-metal or metalloid to those atoms.", "The remaining notes are on the crystal's structure and ground state.", "r²SCAN binds monovalent Cu in oxides too weakly against divalent Cu and the metal, by about 0.1 eV for each Cu atom in our test against measurement. So it makes Cu₂O unstable against CuO and Cu, though the real one is stable. r²SCAN binds monovalent Cu in halides too weakly against divalent Cu and the metal, by 0.3 to 0.5 eV for each Cu atom in our tests against measurement. So it makes the real CuCl, CuBr and CuI unstable, and halides with less Cu too stable.", "Without a U, the gap in r²SCAN+rVV10 of a compound with moments on an open d shell can be several times too narrow.", "r²SCAN+rVV10 can choose the wrong magnetic order, or give one to a crystal that really has none."], "values": {"mean_charges_e": {"N": -0.87, "H": 0.04, "Cu": 1.15, "C": 0.2, "O": -1.2, "Cl": -0.19}, "charges_of_unlike_sites_e": {"N1": -0.83, "N2": -0.9, "H1": 0.02, "H2": 0.02, "H3": 0.23, "H4": 0.01, "H5": 0.03, "H6": 0.02, "H7": 0.01, "H8": 0.04, "H9": 0.01, "H10": 0.01, "H11": 0.05, "H12": 0.09, "H13": 0.13, "H14": 0.05, "H15": 0.01, "H16": 0.0, "H17": 0.02, "C1": 0.33, "C2": -0.02, "C3": 1.36, "C4": -0.01, "C5": -0.02, "C6": 0.1, "C7": 0.64, "C8": 0.61, "C9": 0.01, "C10": 0.01, "C11": -0.06, "C12": -0.04, "C13": -0.07, "C14": -0.02}, "mean_basin_volumes_Å3": {"N": 13.1, "H": 6.7, "Cu": 11.5, "C": 8.9, "O": 13.7, "Cl": 31.3}}, "structure": {"cell": {"a": 5.935, "b": 9.632, "c": 15.225, "alpha": 98.75, "beta": 93.95, "gamma": 104.8}, "sites": [["N", "2i", 0.0031, 0.3135, 0.232], ["N", "2i", 0.0929, 0.3317, 0.3201], ["H", "2i", 0.0753, 0.8918, 0.5473], ["H", "2i", 0.0436, 0.726, 0.9398], ["H", "2i", 0.0285, 0.9023, 0.8311], ["H", "2i", 0.097, 0.5501, 0.1159], ["H", "2i", 0.026, 0.8415, 0.4295], ["H", "2i", 0.0974, 0.3573, 0.8341], ["H", "2i", 0.1451, 0.4284, 0.9501], ["H", "2i", 0.2475, 0.9988, 0.4797], ["H", "2i", 0.2852, 0.7014, 1.0038], ["H", "2i", 0.3322, 0.823, 0.9268], ["H", "2i", 0.311, 0.7332, 0.3465], ["H", "2i", 0.3271, 0.2182, 0.282], ["H", "2i", 0.3901, 0.4017, 0.6483], ["H", "2i", 0.4096, 0.8455, 0.6317], ["H", "2i", 0.3881, 0.3125, 0.1436], ["H", "2i", 0.4451, 0.4338, 0.0667], ["H", "2i", 0.4868, 0.5023, 0.1832], ["Cu", "2i", 0.0368, 0.5492, 0.5986], ["C", "2i", 0.0452, 0.0191, 0.8372], ["C", "2i", 0.0863, 0.4479, 0.8847], ["C", "2i", 0.146, 0.6074, 0.7747], ["C", "2i", 0.161, 0.8868, 0.4862], ["C", "2i", 0.2236, 0.7186, 0.9382], ["C", "2i", 0.2408, 0.5932, 0.8668], ["C", "2i", 0.2635, 0.2762, 0.338], ["C", "2i", 0.3149, 0.3559, 0.5058], ["C", "2i", 0.3349, 0.7991, 0.4892], ["C", "2i", 0.3743, 0.284, 0.4256], ["C", "2i", 0.3967, 0.7279, 0.411], ["C", "2i", 0.4339, 0.3477, 0.5869], ["C", "2i", 0.4492, 0.7896, 0.5694], ["C", "2i", 0.4953, 0.5857, 0.8678], ["O", "2i", 0.1493, 0.4275, 0.5053], ["O", "2i", 0.2017, 0.5309, 0.7066], ["Cl", "2i", 0.1653, 0.0749, 0.7401], ["Cl", "2i", 0.2383, 0.9532, 0.1574], ["Cl", "2i", 0.2354, 0.1121, 0.9346]], "relaxed_in": "r²SCAN+rVV10", "starting_structure": "a measured one from the Crystallography Open Database"}, "ground_state": {"method": "r²SCAN+rVV10", "program": "our DFT code", "energy_above_hull_meV_per_atom": 278, "magnetic_order": "antiferromagnetic"}, "notes_on_the_results": {"notes": ["The basins leave out 4% of the cell, where the density is under 0.001 electrons per bohr³.", "The remaining notes are on the crystal's structure and ground state.", "Its volume ends 5% smaller than in the measured structure from which it began. The calculation leaves out thermal and zero-point expansion."]}, "run_times": {"this_property": ["Our DFT code, r²SCAN+rVV10 single point with Bader charges (78 atoms, 56 k-points, spin-polarised): 6.0 min on 16 vCPUs (Intel Xeon)."]}}